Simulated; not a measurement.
{"formula": "Ag2PbRuBr8", "space_group": "P2/m", "property": "relaxed structure and formation energy", "method": {"name": "r²SCAN+rVV10", "program": "dft", "known_error": "On layered crystals in our tests, it missed measured formation enthalpies by 0.08 eV per atom and volumes by 1.9% on average. Its competing phases and elements may have used any of our builds. Put on one zero, their energies agreed within 0.13 meV per atom in nine of ten, but about one magnetic run in fifty ended in another state."}, "notes": ["The values with spin–orbit coupling rest on a further run, with no atom moved and the spins started along c. All the others leave it out. In our tests on four compounds of Pb, formation energies lay 0.12 eV per atom below measured enthalpies on average without the coupling, and 0.03 below with it.", "The hull is built from a list of measured and predicted phases of these elements, in the same method. Most of those were relaxed by a learned potential and then loosely by DFT, which in a few left the potential's cell as it was.", "In our tests the cohesive energies of 22 transition metals missed by 0.4 eV per atom on average, and a compound carries its elements' errors in proportion.", "Without spin–orbit coupling, which lowers free atoms of Tl, Pb, Bi and Po, the cohesive energy is too high.", "The states at the Fermi level are averaged over about 0.1 eV.", "A label such as Br1 counts that element's sites, in the structure's order.", "Our list of phases has no other structure of this formula, so none was compared.", "Without a U, r²SCAN+rVV10 can turn an insulating oxide or halide with moments into a metal.", "The magnetic orders were compared without spin–orbit coupling, which is strong on Ru, and can change which is lowest.", "r²SCAN+rVV10 can give a metal moments that are too large, or that the real one lacks, and can choose the wrong order."], "structure": {"cell": {"a": 6.341, "b": 8.273, "c": 6.867, "beta": 110.74}, "sites": [["Ag", "2i", 0, 0.2415, 0], ["Pb", "1c", 0, 0, 0.5], ["Ru", "1f", 0, 0.5, 0.5], ["Br", "2m", 0.2762, 0, 0.2243], ["Br", "2n", 0.215, 0.5, 0.2625], ["Br", "4o", 0.2614, 0.2902, 0.7222]], "relaxed_in": "r²SCAN+rVV10", "before_relaxation": {"source": "a calculated one from the Alexandria database", "space_group": "P2/m", "cell": {"a": 6.83, "b": 8.328, "c": 7.157, "beta": 109.66}, "sites": [["Ag", "2i", 0, 0.243, 0], ["Pb", "1c", 0, 0, 0.5], ["Ru", "1f", 0, 0.5, 0.5], ["Br", "2m", 0.2481, 0, 0.2211], ["Br", "2n", 0.1915, 0.5, 0.2589], ["Br", "4o", 0.2446, 0.2899, 0.7079]]}}, "values": {"formation_energy_eV_per_atom": -0.539, "energy_above_hull_meV_per_atom": 18, "cohesive_energy_eV_per_atom": 2.87, "band_gap_eV": 0.0, "states_at_fermi_level_per_eV_per_atom": 0.3, "unenhanced_sommerfeld_coefficient_mJ_per_K2_per_mol_of_atoms": 0.7, "density_g_per_cm3": 5.73, "volume_Å3_per_atom": 28.08, "magnetic_order": "antiferromagnetic", "kind_of_order_is_decided_in_this_method": true, "net_moment_μB_per_formula_unit": 0.0, "formation_energy_with_spin_orbit_eV_per_atom": -0.515, "band_gap_with_spin_orbit_eV": 0.0, "states_at_fermi_level_with_spin_orbit_per_eV_per_atom": 0.33, "dimensions_of_bonding": 2, "is_polar": false, "nearest_neighbours_Å": {"Ru–Br": 2.47, "Ag–Br": 2.74, "Pb–Br": 3.0}, "neighbours": {"Ag": "6 Br (2 at 2.74, 2 at 2.82 and 2 at 2.96 Å) [AgBr₆ octahedron, angles 75 to 97°]", "Pb": "6 Br (2 at 3.00 and 4 at 3.01 Å) [PbBr₆ octahedron, angles 74 to 106°]", "Ru": "6 Br (2 at 2.47 and 4 at 2.51 Å) [RuBr₆ octahedron]", "Br1": "2 Ag at 2.74 Å and 1 Pb at 3.00 Å", "Br2": "1 Ru at 2.47 Å and 2 Ag at 2.82 Å", "Br3": "1 Ru at 2.51 Å, 1 Ag at 2.96 Å and 1 Pb at 3.01 Å"}, "shortest_distances_of_other_pairs_Å": {"Ag–Pb": 3.97, "Ag–Ag": 4.0}, "lowest_mixture_of_other_formulas": [{"formula": "Ag5Br6", "space_group": "C2/m", "share_of_atoms": 0.367, "formation_energy_eV_per_atom": -0.418, "structure_is_from": "Alexandria"}, {"formula": "PbBr2", "space_group": "Pnma", "share_of_atoms": 0.25, "formation_energy_eV_per_atom": -1.055, "structure_is_from": "the Materials Project"}, {"formula": "RuBr4", "space_group": "Pbca", "share_of_atoms": 0.25, "formation_energy_eV_per_atom": -0.344, "structure_is_by_analogy": true}, {"formula": "RuBr3", "space_group": "Pmmn", "share_of_atoms": 0.133, "formation_energy_eV_per_atom": -0.405, "structure_is_from": "the Materials Project"}], "energy_above_that_mixture_meV_per_atom": 18}, "notes_on_the_results": {"notes": ["DFT reaches this structure both by itself and after a learned potential has taken the relaxation's first steps. No distortion of lower symmetry was looked for, except any that an order of spins or orbitals brings, so the crystal may be unstable against one.", "Through its 6 Br, Ag shares edges with 2 Ag, 2 Pb and 2 Ru. Through its 6 Br, Pb shares edges with 4 Ag and 2 Ru. Through its 6 Br, Ru shares edges with 4 Ag and 2 Pb.", "The strongest bonds, judged by their lengths, form layers, and the shortest contact between those is Br–Br at 3.71 Å.", "The formation energy is relative to fcc Ag, fcc Pb, hcp Ru and solid Br₂."]}, "run_times": {"relaxation_and_ground_state": ["The learned potential PET-MAD, first guess at the structure, which DFT may not use (12 atoms): 15 s on 4 vCPUs (AMD EPYC).", "r²SCAN+rVV10 single point, 3 runs (12 atoms): from 9 s (60 k-points, light settings) to 25 s (36 k-points, spin-polarised) on 4 vCPUs (Intel Xeon), summing to 58 s.", "r²SCAN+rVV10 single point, 24 runs (spin-polarised, light settings): from 6 s (12 atoms, 72 k-points) to 46 s (48 atoms, 18 k-points) on 16 vCPUs, summing to 5.8 min.", "r²SCAN+rVV10 relaxation, 6 runs (spin-polarised): from 10 s (12 atoms, 48 k-points, 2 steps) to 1.8 min (24 atoms, 140 k-points, 4 steps) on 16 vCPUs, summing to 4.0 min.", "r²SCAN+rVV10 single point with band energies (24 atoms, 140 k-points, bands at 127 k-points, spin-polarised): 2.7 min on 16 vCPUs (Intel Xeon).", "r²SCAN+rVV10 single point with density of states (24 atoms, 30 k-points, 240-point k-mesh for the density of states, spin-polarised): 25 s on 16 vCPUs (AMD EPYC).", "r²SCAN+rVV10+SOC single point with density of states (24 atoms, 30 k-points, 240-point k-mesh for the density of states): 78 s on 16 vCPUs (AMD EPYC).", "Together these used 3.9 vCPU-hours."]}}